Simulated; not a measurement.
{"material": "amorphous Al₂Hf₂O₇ on monolayer MoS₂", "family": "amorphous insulators on monolayer channels", "design": {"channel": "MoS2", "host": "Hf", "guest": "Al", "share": 0.5, "nitrogen": 0}, "what": "one periodic stack of amorphous Al₂Hf₂O₇ and monolayer MoS₂, with two interfaces", "formula": "Al22Hf22Mo12H8O81S24", "method": "A stack is periodic, with one perfect trigonal prismatic sheet of 12 formula units between the two faces of a film of the insulator. The film was melted and quenched alone by the learned potential PET-MAD, with every mass set to 25 u, and four hydrogens on each face, which extra anions balance (two H₂O in an oxide). Restraints kept it within 21 Å, the anions apart, and each hydrogen on an anion near its face. That potential, with D3's dispersion, laid the sheet on the film and set the stack's height. Then r²SCAN+rVV10 relaxed its atoms for up to about eight steps at Γ, and r²SCAN at one other k-point lined up the sheet and the film's middle by the potentials at their atoms. The insulator's edges are medians over 6 cells of the glass alone, which PET-MAD quenched and r²SCAN relaxed. They are from PBE0 with 1/ε∞ of exact exchange, in one snapshot of PET-MAD's zero-point and 300 K vibrations. The sheet is cut from the 2H crystal, as r²SCAN+rVV10 relaxes that. Its edges are the free sheet's in HSE06, each moved as spin–orbit coupling moves r²SCAN's. The code is our DFT code, but for the crystal, the spin–orbit shifts and the glass's ε∞, which are VASP's.", "check_against_measurements": {"summary": "This method failed its check, against 20 barriers for holes by photoemission on MoS₂ and WS₂ of one or more layers. A change of insulator was 1.31 eV off (root mean square), where 0.5 was allowed and predicting no change gives 1.28. The values were 1.0 eV off, and the worst, one each of TiO₂ and ZnO, 2.5 eV. Three changes of channel on silica were 0.95 eV off, against 0.57. Six conduction edges by internal photoemission were from 0.4 eV too low to 1.4 eV too high. These figures are from before hydrogen was tethered to the anions in the melt. The channel's gap, which the barrier for electrons subtracts, is unchecked, as are the density, the permittivity and the bonds.", "properties": {}}, "caveats": ["The barriers rest on the dipoles of the film's faces, which the potential and the assumed amount of hydrogen set, and the standard errors leave that out. The potential feels no long-range field, and nothing keeps a film unpolarised. So a stack's barriers are for the film's middle, between faces whose own can differ by 2 eV. An insulator that is grown on a sheet may meet it quite differently, and its screening of the sheet's gap isn't included.", "A stack has a gap if r²SCAN gives it over 0.3 eV at its one k-point. The others are averaged in, and the mean is unsound if they are the majority.", "By our own rule, a cell is partly crystallised if its cations' strongest Bragg peak is over half a perfect crystal's. Glassy ones have 0.15 to 0.4 of it, and some lie between.", "The hybrid's gaps of these glasses can miss those of real films by about 2 eV either way. Silica's is 9.9 eV against a measured 8.9 (Afanas'ev and Stesmans, 2000).", "The quick quench leaves defects in some films, such as molecules of water, or silicon with under four anions."], "against_photoemission": "This very pair wasn't compared. In the check's Al₀.₅₇Hf₀.₄₃O₁.₇₂ on multilayer MoS₂, the barrier for holes is 0.18 eV below one group's measured value. This design may miss by another amount.", "this_stack": {"electron_barrier_ev": 2.024, "hole_barrier_ev": 2.53, "r2scan_gap_at_one_k_point_ev": 2.117}, "mean_of_all_stacks": {"electron_barrier_ev": 2.344, "hole_barrier_ev": 2.21, "percent_with_a_gap": 100.0}, "partly_crystallised": false, "strongest_bragg_peak_of_the_cations": 0.288, "closest_pair_across_without_hydrogen": {"atoms": "S–O", "angstrom": 2.79}, "hydrogens_on_no_anion": 0, "oxygens_with_two_or_more_hydrogens": 0, "quench_ps": 14.1, "structure_from_learned_potential": {"lattice_angstrom": [[11.0, 0.0, 0.0], [-5.5, 9.526, 0.0], [0.0, 0.0, 26.668]], "sites_fractional": [["Mo", 0.1739, 0.6644, 0.0613], ["S", 0.8398, 0.3302, 0.0041], ["S", 0.8389, 0.3314, 0.1206], ["Mo", 0.34, 0.9975, 0.0619], ["S", 0.0065, 0.6641, 0.0031], ["S", 0.0085, 0.6648, 0.1193], ["Mo", 0.174, 0.1643, 0.0625], ["S", 0.8388, 0.831, 0.0037], ["S", 0.8392, 0.831, 0.1199], ["Mo", 0.3392, 0.4974, 0.0623], ["S", 0.0058, 0.1633, 0.0054], ["S", 0.0059, 0.1637, 0.1206], ["Mo", 0.5057, 0.8311, 0.062], ["S", 0.1728, 0.4967, 0.0038], ["S", 0.1735, 0.4992, 0.1205], ["Mo", 0.5061, 0.3306, 0.0621], ["S", 0.1736, 0.9983, 0.0037], ["S", 0.173, 0.9966, 0.1203], ["Mo", 0.6722, 0.664, 0.0621], ["S", 0.3395, 0.331, 0.0041], ["S", 0.3406, 0.3316, 0.1206], ["Mo", 0.8376, 0.9966, 0.0623], ["S", 0.5053, 0.664, 0.0039], ["S", 0.506, 0.6648, 0.1204], ["Mo", 0.6723, 0.1636, 0.0623], ["S", 0.3403, 0.8317, 0.0034], ["S", 0.339, 0.831, 0.1201], ["Mo", 0.8401, 0.4978, 0.0619], ["S", 0.5068, 0.1645, 0.0038], ["S", 0.5059, 0.1642, 0.1203], ["Mo", 0.0063, 0.8307, 0.0617], ["S", 0.6726, 0.4974, 0.0037], ["S", 0.673, 0.4977, 0.1202], ["Mo", 0.0065, 0.3315, 0.0626], ["S", 0.6724, 0.9976, 0.0039], ["S", 0.6717, 0.9972, 0.1205], ["O", 0.8971, 0.0517, 0.6411], ["O", 0.4735, 0.2972, 0.481], ["O", 0.8996, 0.4111, 0.625], ["O", 0.4734, 0.7717, 0.6419], ["O", 0.4064, 0.9724, 0.4578], ["Hf", 0.1396, 0.1139, 0.5259], ["Hf", 0.296, 0.4196, 0.3288], ["Hf", 0.7076, 0.9756, 0.4028], ["Al", 0.1416, 0.8927, 0.3347], ["Hf", 0.837, 0.4491, 0.6942], ["Hf", 0.0816, 0.1029, 0.3846], ["O", 0.7168, 0.4821, 0.5245], ["O", 0.0015, 0.6342, 0.6996], ["Al", 0.4742, 0.7464, 0.7084], ["O", 0.1909, 0.1742, 0.4538], ["O", 0.8046, 0.1444, 0.7036], ["Hf", 0.2765, 0.1402, 0.7493], ["O", 0.7194, 0.0445, 0.476], ["O", 0.7199, 0.798, 0.3821], ["O", 0.62, 0.1824, 0.5172], ["O", 0.2668, 0.8188, 0.3546], ["Hf", 0.2017, 0.6589, 0.2961], ["O", 0.5181, 0.9282, 0.3688], ["Al", 0.9, 0.8851, 0.62], ["Hf", 0.1231, 0.2723, 0.8287], ["Hf", 0.8802, 0.5391, 0.5688], ["Hf", 0.5363, 0.9448, 0.5118], ["Hf", 0.7119, 0.3387, 0.3539], ["Al", 0.263, 0.8606, 0.7327], ["O", 0.7177, 0.5541, 0.7006], ["O", 0.8817, 0.676, 0.2088], ["O", 0.4554, 0.5171, 0.6134], ["O", 0.1795, 0.979, 0.3954], ["Hf", 0.6866, 0.9765, 0.6471], ["O", 0.6518, 0.129, 0.7841], ["Al", 0.2022, 0.8165, 0.5058], ["Al", 0.3674, 0.8268, 0.4123], ["O", 0.6612, 0.5035, 0.3636], ["O", 0.152, 0.3018, 0.6302], ["Al", 0.4111, 0.2156, 0.3196], ["O", 0.2743, 0.2328, 0.3491], ["O", 0.0774, 0.273, 0.3516], ["Hf", 0.9056, 0.0345, 0.7251], ["O", 0.5693, 0.1892, 0.3009], ["O", 0.0555, 0.7301, 0.2987], ["O", 0.6316, 0.396, 0.6127], ["O", 0.5985, 0.6099, 0.8055], ["O", 0.2724, 0.5154, 0.2648], ["O", 0.1945, 0.5375, 0.3532], ["Al", 0.8215, 0.2236, 0.7658], ["O", 0.0769, 0.2845, 0.8965], ["O", 0.9901, 0.1631, 0.5402], ["O", 0.6762, 0.8604, 0.7139], ["O", 0.4595, 0.3878, 0.2896], ["O", 0.8652, 0.666, 0.7891], ["O", 0.9293, 0.7226, 0.6076], ["O", 0.1074, 0.1187, 0.7099], ["Al", 0.5639, 0.122, 0.7301], ["O", 0.0412, 0.5461, 0.2423], ["O", 0.3867, 0.0432, 0.7461], ["Al", 0.1633, 0.1517, 0.6457], ["O", 0.3717, 0.8121, 0.2644], ["O", 0.2961, 0.0308, 0.3013], ["O", 0.7732, 0.9939, 0.3203], ["O", 0.9151, 0.8472, 0.6863], ["O", 0.5048, 0.8018, 0.4463], ["O", 0.1836, 0.9649, 0.5041], ["Al", 0.0302, 0.3935, 0.3736], ["O", 0.4962, 0.6003, 0.7225], ["O", 0.5956, 0.5869, 0.4548], ["Hf", 0.7899, 0.2577, 0.4667], ["O", 0.7563, 0.4665, 0.2816], ["O", 0.6205, 0.2882, 0.7021], ["Hf", 0.7314, 0.7101, 0.7418], ["O", 0.0561, 0.6521, 0.5288], ["Hf", 0.133, 0.5214, 0.4912], ["O", 0.7371, 0.3917, 0.4336], ["Al", 0.4317, 0.4913, 0.7767], ["O", 0.4116, 0.1011, 0.5915], ["O", 0.4406, 0.5598, 0.3697], ["O", 0.7467, 0.1843, 0.394], ["O", 0.1368, 0.8948, 0.7612], ["O", 0.6039, 0.9975, 0.5842], ["O", 0.0039, 0.3856, 0.4396], ["O", 0.027, 0.8586, 0.8672], ["O", 0.0823, 0.011, 0.6012], ["O", 0.2779, 0.4488, 0.8059], ["O", 0.4321, 0.3437, 0.7523], ["O", 0.71, 0.7016, 0.2884], ["Al", 0.638, 0.5233, 0.2956], ["O", 0.9188, 0.3779, 0.5301], ["Al", 0.9168, 0.6019, 0.2598], ["Al", 0.0278, 0.7764, 0.6664], ["O", 0.9088, 0.0499, 0.4183], ["O", 0.2179, 0.87, 0.6657], ["Hf", 0.9888, 0.2974, 0.5881], ["O", 0.8887, 0.4002, 0.7565], ["O", 0.9121, 0.4218, 0.3418], ["O", 0.3364, 0.2157, 0.6679], ["O", 0.1725, 0.4632, 0.5637], ["O", 0.4799, 0.2068, 0.3826], ["O", 0.524, 0.7377, 0.5354], ["O", 0.8756, 0.8931, 0.7797], ["Hf", 0.5248, 0.3925, 0.6741], ["O", 0.5338, 0.0102, 0.6776], ["Hf", 0.5245, 0.2737, 0.5535], ["Al", 0.6097, 0.6185, 0.3884], ["Al", 0.478, 0.6458, 0.4775], ["O", 0.3046, 0.5172, 0.4786], ["O", 0.718, 0.8119, 0.6107], ["Hf", 0.3901, 0.9322, 0.6193], ["Hf", 0.3456, 0.1161, 0.4376], ["O", 0.9956, 0.935, 0.3308], ["O", 0.9523, 0.183, 0.7837], ["Al", 0.6344, 0.4494, 0.4647], ["Al", 0.2906, 0.4086, 0.5872], ["Al", 0.81, 0.8501, 0.323], ["O", 0.347, 0.765, 0.7376], ["Hf", 0.4466, 0.9755, 0.3087], ["O", 0.3353, 0.8417, 0.5503], ["O", 0.2195, 0.7143, 0.4552], ["Al", 0.5415, 0.6969, 0.5971], ["O", 0.3092, 0.2728, 0.5582], ["Al", 0.9987, 0.8432, 0.8042], ["O", 0.1956, 0.1472, 0.8145], ["H", 0.8432, 0.0864, 0.3098], ["H", 0.9226, 0.7757, 0.2072], ["H", 0.3307, 0.5421, 0.2354], ["H", 0.0245, 0.4618, 0.2258], ["H", 0.1072, 0.9394, 0.8806], ["H", 0.8842, 0.5897, 0.785], ["H", 0.6409, 0.5973, 0.8351], ["H", 0.0462, 0.2492, 0.9298]]}, "structure_after_r2scan": {"lattice_angstrom": [[11.0, 0.0, 0.0], [-5.5, 9.526, 0.0], [0.0, 0.0, 26.668]], "sites_fractional": [["Mo", 0.2147, 0.7001, 0.0721], ["S", 0.881, 0.3664, 0.0145], ["S", 0.8807, 0.3666, 0.1315], ["Mo", 0.3808, 0.0329, 0.0726], ["S", 0.0473, 0.6998, 0.0138], ["S", 0.0495, 0.7007, 0.1305], ["Mo", 0.2146, 0.1996, 0.0729], ["S", 0.8805, 0.8662, 0.0141], ["S", 0.8808, 0.8669, 0.1309], ["Mo", 0.381, 0.5327, 0.0726], ["S", 0.0474, 0.1998, 0.0149], ["S", 0.0474, 0.1994, 0.1314], ["Mo", 0.5474, 0.8663, 0.0727], ["S", 0.2141, 0.5324, 0.014], ["S", 0.2151, 0.5341, 0.1312], ["Mo", 0.5474, 0.366, 0.0723], ["S", 0.2142, 0.0331, 0.0141], ["S", 0.2142, 0.0325, 0.1314], ["Mo", 0.7142, 0.6994, 0.0727], ["S", 0.3805, 0.366, 0.014], ["S", 0.3814, 0.3663, 0.1313], ["Mo", 0.88, 0.0326, 0.0727], ["S", 0.5475, 0.6996, 0.0142], ["S", 0.5475, 0.6995, 0.1314], ["Mo", 0.714, 0.1995, 0.0729], ["S", 0.3815, 0.8668, 0.0138], ["S", 0.3806, 0.8664, 0.1311], ["Mo", 0.8812, 0.5336, 0.0728], ["S", 0.5479, 0.1993, 0.0141], ["S", 0.547, 0.1996, 0.1313], ["Mo", 0.0474, 0.8663, 0.0726], ["S", 0.7145, 0.5332, 0.014], ["S", 0.713, 0.5318, 0.1309], ["Mo", 0.0477, 0.3669, 0.073], ["S", 0.7139, 0.0331, 0.0142], ["S", 0.7137, 0.0325, 0.1315], ["O", 0.8853, 0.0404, 0.639], ["O", 0.463, 0.2881, 0.4776], ["O", 0.889, 0.402, 0.6216], ["O", 0.4631, 0.7623, 0.6389], ["O", 0.3973, 0.9647, 0.4544], ["Hf", 0.1275, 0.1055, 0.5223], ["Hf", 0.2853, 0.4093, 0.3265], ["Hf", 0.6991, 0.9672, 0.3995], ["Al", 0.1309, 0.8837, 0.3325], ["Hf", 0.8252, 0.4381, 0.691], ["Hf", 0.0709, 0.0936, 0.3818], ["O", 0.7068, 0.4743, 0.521], ["O", 0.9898, 0.6227, 0.6957], ["Al", 0.4637, 0.7376, 0.7056], ["O", 0.1799, 0.1649, 0.4508], ["O", 0.7952, 0.1382, 0.7003], ["Hf", 0.2649, 0.1308, 0.7452], ["O", 0.7082, 0.036, 0.4724], ["O", 0.7106, 0.7884, 0.3776], ["O", 0.6104, 0.1739, 0.5146], ["O", 0.2602, 0.8128, 0.3519], ["Hf", 0.1913, 0.649, 0.2943], ["O", 0.5104, 0.9207, 0.3656], ["Al", 0.8881, 0.8746, 0.6171], ["Hf", 0.1108, 0.2591, 0.8267], ["Hf", 0.8694, 0.5295, 0.5653], ["Hf", 0.5266, 0.9363, 0.5086], ["Hf", 0.702, 0.3288, 0.3502], ["Al", 0.2528, 0.8522, 0.7293], ["O", 0.7054, 0.5434, 0.6975], ["O", 0.8912, 0.6984, 0.2125], ["O", 0.4441, 0.5072, 0.6108], ["O", 0.1682, 0.9688, 0.3929], ["Hf", 0.6753, 0.9674, 0.644], ["O", 0.6409, 0.1188, 0.7807], ["Al", 0.192, 0.8082, 0.5027], ["Al", 0.3595, 0.8195, 0.4092], ["O", 0.6496, 0.4948, 0.36], ["O", 0.1408, 0.2925, 0.6271], ["Al", 0.4009, 0.2061, 0.317], ["O", 0.2693, 0.2265, 0.3495], ["O", 0.0674, 0.2634, 0.3485], ["Hf", 0.8937, 0.0252, 0.7221], ["O", 0.5588, 0.181, 0.2972], ["O", 0.0436, 0.7165, 0.3009], ["O", 0.6211, 0.3866, 0.6092], ["O", 0.587, 0.5972, 0.8027], ["O", 0.2567, 0.5027, 0.2627], ["O", 0.1847, 0.5283, 0.3516], ["Al", 0.8108, 0.2148, 0.763], ["O", 0.0673, 0.2603, 0.8955], ["O", 0.9793, 0.1562, 0.5372], ["O", 0.665, 0.851, 0.7108], ["O", 0.4467, 0.3773, 0.2867], ["O", 0.8545, 0.6562, 0.7853], ["O", 0.9183, 0.7129, 0.6045], ["O", 0.095, 0.1084, 0.7063], ["Al", 0.5526, 0.1122, 0.727], ["O", 0.0318, 0.5447, 0.2389], ["O", 0.3757, 0.0345, 0.743], ["Al", 0.1516, 0.142, 0.6421], ["O", 0.36, 0.8023, 0.2618], ["O", 0.2845, 0.0218, 0.299], ["O", 0.7653, 0.986, 0.3165], ["O", 0.9027, 0.8356, 0.6833], ["O", 0.495, 0.7927, 0.4432], ["O", 0.1757, 0.9582, 0.5015], ["Al", 0.0195, 0.3838, 0.3704], ["O", 0.4856, 0.5916, 0.7201], ["O", 0.5846, 0.5778, 0.4516], ["Hf", 0.7805, 0.2494, 0.4634], ["O", 0.7453, 0.4598, 0.278], ["O", 0.6083, 0.2776, 0.6986], ["Hf", 0.7198, 0.6994, 0.7388], ["O", 0.0462, 0.6441, 0.5257], ["Hf", 0.1227, 0.5137, 0.488], ["O", 0.7256, 0.3816, 0.4301], ["Al", 0.42, 0.4808, 0.7741], ["O", 0.401, 0.0924, 0.5883], ["O", 0.4322, 0.5535, 0.3655], ["O", 0.74, 0.1763, 0.3906], ["O", 0.1242, 0.8843, 0.7565], ["O", 0.592, 0.9878, 0.5811], ["O", 0.9938, 0.3775, 0.4364], ["O", 0.0196, 0.8447, 0.863], ["O", 0.0698, 0.0014, 0.5979], ["O", 0.266, 0.4351, 0.8039], ["O", 0.4201, 0.3341, 0.7487], ["O", 0.7016, 0.6933, 0.2828], ["Al", 0.625, 0.5136, 0.2924], ["O", 0.9085, 0.3705, 0.5268], ["Al", 0.9087, 0.5982, 0.259], ["Al", 0.0168, 0.7664, 0.6635], ["O", 0.8987, 0.0383, 0.4162], ["O", 0.2075, 0.8604, 0.6623], ["Hf", 0.9787, 0.2903, 0.5854], ["O", 0.8746, 0.3911, 0.7541], ["O", 0.902, 0.4116, 0.338], ["O", 0.3247, 0.2057, 0.6646], ["O", 0.1619, 0.4556, 0.5608], ["O", 0.472, 0.1945, 0.3794], ["O", 0.5126, 0.7275, 0.5323], ["O", 0.8647, 0.8833, 0.7767], ["Hf", 0.5133, 0.3827, 0.6707], ["O", 0.5226, 0.0007, 0.6745], ["Hf", 0.5136, 0.2645, 0.5502], ["Al", 0.5993, 0.61, 0.3855], ["Al", 0.4668, 0.6361, 0.4744], ["O", 0.2933, 0.5074, 0.4752], ["O", 0.7067, 0.8021, 0.6074], ["Hf", 0.3796, 0.9236, 0.6157], ["Hf", 0.3355, 0.1077, 0.4341], ["O", 0.986, 0.9269, 0.3277], ["O", 0.9411, 0.1733, 0.7811], ["Al", 0.6237, 0.4402, 0.4614], ["Al", 0.279, 0.3996, 0.5841], ["Al", 0.8008, 0.8419, 0.3188], ["O", 0.3366, 0.7566, 0.7346], ["Hf", 0.436, 0.9663, 0.3057], ["O", 0.3249, 0.8329, 0.547], ["O", 0.2107, 0.7067, 0.4522], ["Al", 0.5303, 0.6872, 0.5941], ["O", 0.2972, 0.2637, 0.555], ["Al", 0.9882, 0.8335, 0.8003], ["O", 0.1823, 0.1358, 0.8104], ["H", 0.8347, 0.078, 0.3051], ["H", 0.8174, 0.7181, 0.2211], ["H", 0.3013, 0.5203, 0.2304], ["H", 0.0105, 0.4589, 0.2223], ["H", 0.0994, 0.9234, 0.8777], ["H", 0.8716, 0.5782, 0.7829], ["H", 0.6288, 0.5861, 0.8327], ["H", 0.0567, 0.2411, 0.931]]}, "definitions": "The barrier for holes is the channel's valence edge less the insulator's, and that for electrons is the insulator's conduction edge less the channel's. By our own rule, the glass's valence edge passes over one filled level for every 20 anions, which in oxides usually puts it 0.2 to 0.7 eV under the highest, and with nitrogen can put it further. Its conduction edge passes over up to as many empty levels that are spread over fewer than ten atoms.", "run_times": ["r²SCAN and HSE06 on the channel in our DFT code, 2 runs (3 to 12 atoms): 8 to 30 s each on 16 vCPUs (AMD EPYC, Intel Xeon).", "melt, quench and vibrations of the glass with PET-MAD, 6 runs (110 atoms): 1,183 to 3,055 s each on 4 vCPUs (AMD EPYC, Intel Xeon).", "r²SCAN relaxation of the glass in our DFT code, 6 runs (110 atoms): 103 to 421 s each on 16 vCPUs (AMD EPYC, Intel Xeon).", "levels of the glass in our DFT code, once with HSE06 and twice with dielectric-dependent PBE0, 6 runs (110 atoms): 289 to 497 s each on 16 vCPUs (AMD EPYC).", "melt and quench of the film with PET-MAD, 16 runs (133 atoms): 1,150 to 2,644 s each on 4 vCPUs (AMD EPYC, Intel Xeon).", "relaxation of the sheet on the film with PET-MAD and D3, 16 runs (169 atoms): 269 to 745 s each on 4 vCPUs (AMD EPYC, Intel Xeon).", "r²SCAN+rVV10 relaxation of the stack in our DFT code, 16 runs (169 atoms): 70 to 185 s each on 16 vCPUs (AMD EPYC, Intel Xeon)."]}